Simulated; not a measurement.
{"formula": "Ba5Sn2Sb", "space_group": "I4/mcm", "property": "magnetic ground state among collinear orders", "method": {"name": "r²SCAN", "program": "dft", "known_error": "On insulators without a U in our tests, it told rightly whether a magnet has a net moment or is an antiferromagnet in 124 of 135, missed measured ordered moments by 0.4 μB on average, and gave an order to 9 of 22 that really have none. Its competing phases and elements may have used any of our builds. Put on one zero, their energies agreed within 0.13 meV per atom in nine of ten, but about one magnetic run in fifty ended in another state."}, "notes": ["The moments are spins alone, and a site's is that within a sphere whose radius is about 0.4 of its atom's shortest bond.", "A label such as Ba2 counts that element's sites, in the structure's order.", "The values leave out spin–orbit coupling."], "caution": "Some of these results are doubtful; see the notes after them.", "values": {"magnetic_order": "antiferromagnetic", "kind_of_order_is_decided_in_this_method": true, "net_moment_μB_per_formula_unit": 0.0, "site_moments_μB": {"Ba2": [0.05, -0.05], "Sb": [0.01, -0.01]}, "list_of_orders": [{"order": "spins opposed in half of the Ba2–Ba2 pairs at 3.98 Å, half at 4.78 Å and half at 4.81 Å", "energy_meV_per_magnetic_atom": -3.5}, {"order": "spins opposed in half of the Ba2–Ba2 pairs at 3.98 Å, half at 4.78 Å and none at 4.81 Å", "energy_meV_per_magnetic_atom": -2.6}, {"order": "the ground state's order (spins opposed in none of the Ba2–Ba2 pairs at 3.98 Å, none at 4.78 Å and all at 4.81 Å)", "energy_meV_per_magnetic_atom": -2.4}, {"order": "parallel spins", "energy_meV_per_magnetic_atom": 0}, {"order": "spins opposed in all of the Ba2–Ba2 pairs at 3.98 Å, all at 4.78 Å and all at 4.81 Å", "energy_meV_per_magnetic_atom": 0.4}]}, "structure": {"cell": {"a": 9.14, "c": 16.498}, "sites": [["Ba", "4c", 0, 0, 0], ["Ba", "16l", 0.173, 0.673, 0.1455], ["Sn", "8h", 0.3839, 0.8839, 0], ["Sb", "4a", 0, 0, 0.25]], "relaxed_in": "r²SCAN", "starting_structure": "a calculated one from the Alexandria database"}, "ground_state": {"method": "r²SCAN", "program": "dft", "energy_above_hull_meV_per_atom": 12}, "notes_on_the_results": {"notes": ["By their coarse meshes of k-points, the list's energies can be several meV off.", "Spins are parallel out to 4.78 Å, and opposed in all of the Ba2–Ba2 pairs at 4.80 Å and in all at 6.56 Å. Each spin is spread over several atoms or lies between them. The spin density's absolute value adds up to 0.94 μB per formula unit, and the moments within atomic spheres, without their signs, to 0.23. The state that counts as parallel spins has a net moment of 1.00 μB per formula unit.", "This is the lowest state found from 18 collinear starts. The list's distances and energies, per magnetic atom, are from rougher runs with fewer k-points, on the structure relaxed from parallel spins. With the two compared states relaxed and with the full k-points, this state lies 3.0 meV per magnetic atom below parallel spins. Most of the moment lies outside the spheres of the atoms that count as magnetic, so these energies aren't couplings between those atoms' spins. The list leaves out the starts that lost their opposed spins, or that were compared only on other k-points. With the full k-points, the start that is lowest in the list ends 1.3 meV per magnetic atom above this order, before either is relaxed. The atoms that count as magnetic here are 4/5 of the Ba.", "The ground state's band edges weren't searched for again with spin–orbit coupling, so its gap with that may be too wide."]}}